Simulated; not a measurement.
{"formula": "HfTi3N4", "space_group": "Pm-3m", "property": "core-level shift in X-ray photoemission", "of": {"line": "Hf 4f", "reference": "hafnium, in space group 194"}, "method": {"name": "r²SCAN without spin–orbit coupling, with a core electron lifted to the Fermi level on one atom in a supercell of 64 atoms, and the valence electrons relaxed (ΔSCF). Our own script subtracts the reference crystal's result", "program": "VASP 6.6.1", "known_error": "In our tests on 43 lines of metals it missed the measured shifts by 0.3 eV on average, and Pd's and Pt's in intermetallics were about 0.6 too high."}, "notes": ["A positive shift is a higher binding energy than the reference's. The initial-state part is from the level's depth in the ground state, and the screening part is positive where the hole is screened less well than in the reference. Satellites, vibrations and surfaces are left out.", "The level's depth is from the crystal's own cell, and the screening part from two runs of the supercell with the same settings, with the hole and without. There the hole's atom is a species of its own, and the others may have softer PAW files.", "The reference was calculated at its measured structure."], "caution": "The crystal's structure or ground state is in some doubt; see the notes after the results.", "values": {"binding_energy_from_the_fermi_level_eV": 14.61, "binding_energy_shift_eV": 0.41, "initial_state_part_eV": -0.07, "screening_part_eV": 0.48, "counted_from": "the Fermi level", "reference_counted_from": "the Fermi level"}, "structure": {"cell": {"a": 4.325}, "sites": [["Hf", "1a", 0, 0, 0], ["Ti", "3c", 0, 0.5, 0.5], ["N", "1b", 0.5, 0.5, 0.5], ["N", "3d", 0.5, 0, 0]], "relaxed_in": "r²SCAN", "starting_structure": "an ordered model of a disordered alloy, made by putting other elements into a structure from the Materials Project or the Crystallography Open Database and relaxing it with the learned potential PET-OMat"}, "ground_state": {"method": "r²SCAN", "program": "our DFT code", "energy_above_hull_meV_per_atom": 37, "magnetic_order": "none"}, "notes_on_the_results": {"notes": ["The remaining notes are on the crystal's structure and ground state.", "Another structure of this formula, one from Alexandria in space group Cmmm, lies 6 meV per atom below the crystal."]}, "run_times": {"this_property": ["VASP, r²SCAN ground state with its core levels, 2 runs: 27 s (8 atoms, 1,024 k-points) and 29 s (2 atoms, 5,733 k-points) on 16 vCPUs (AMD EPYC).", "VASP, r²SCAN ΔSCF core-level binding energy from a ground state and a core-hole run, 2 runs: 8.0 min (36 atoms, 48 k-points) and 11 min (64 atoms, 54 k-points) on 16 vCPUs (AMD EPYC).", "Together these used 5.4 vCPU-hours.", "Its runs, timed or not, include those on its reference."]}}